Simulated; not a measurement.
{"formula": "V2MnNiIr2Al2", "space_group": "P-4m2", "property": "magnetic ground state among collinear orders", "method": {"name": "r²SCAN", "program": "dft", "known_error": "On metals of V to Ni other than oxides and halides in our tests, it told rightly whether a magnet has a net moment or is an antiferromagnet in 82 of 96, made strong magnets' net moments 14% too large on average, and gave moments to 13 of 22 that have no magnetic order. Its competing phases and elements may have used any of our builds. Put on one zero, their energies agreed within 0.13 meV per atom in nine of ten, but about one magnetic run in fifty ended in another state."}, "notes": ["The moments are spins alone, and a site's is that within a sphere whose radius is about 0.4 of its atom's shortest bond.", "A label such as Ir1 counts that element's sites, in the structure's order.", "The values with spin–orbit coupling rest on a further run, with no atom moved and the spins started along c. All the others leave it out.", "The polarisation is averaged over about 0.1 eV.", "Moments that are too large can reverse the polarisation's sign, as they do in iron.", "In our tests r²SCAN made most magnetic metals' net moments too large, a few by over half. A weak moment can be several times too large, and even a large one may not be real."], "caution": "Some of these results are doubtful; see the notes after them.", "values": {"magnetic_order": "ferrimagnetic", "kind_of_order_is_decided_in_this_method": true, "net_moment_μB_per_formula_unit": 0.17, "magnetisation_T": 0.019, "site_moments_μB": {"V": 1.15, "Mn": -2.87, "Ni": 0.64, "Ir1": -0.18, "Ir2": 0.06}, "spin_polarisation_at_fermi_level_percent": 12, "with_spin_orbit": {"sizes_of_spin_moments_μB": {"V": 1.11, "Mn": 2.85, "Ni": 0.62, "Ir": {"from": 0.05, "to": 0.18}}, "net_spin_moment_μB_per_formula_unit": 0.07}, "without_it_on_the_same_k_points": {"sizes_of_spin_moments_μB": {"V": 1.11, "Mn": 2.85, "Ni": 0.62, "Ir": {"from": 0.05, "to": 0.19}}, "net_spin_moment_μB_per_formula_unit": 0.09}, "list_of_orders": [{"order": "the ground state's order (spins opposed in all of the Mn–V pairs at 2.55 Å, none of the V–V pairs at 4.12 Å, none of the Mn–Mn pairs at 4.12 Å, none of the V–V pairs at 4.36 Å and none of the Mn–Mn pairs at 6.26 Å)", "energy_meV_per_magnetic_atom": 0}, {"order": "spins opposed in all of the Mn–V pairs at 2.55 Å, none of the V–V pairs at 4.12 Å, none of the Mn–Mn pairs at 4.12 Å, all of the V–V pairs at 4.36 Å and all of the Mn–Mn pairs at 6.26 Å", "energy_meV_per_magnetic_atom": 18.6}, {"order": "spins opposed in all of the Mn–Mn pairs at 4.12 Å and none at 6.26 Å (no moment on V)", "energy_meV_per_magnetic_atom": 31}]}, "structure": {"cell": {"a": 4.115, "c": 6.258}, "sites": [["V", "2g", 0, 0.5, 0.2404], ["Mn", "1a", 0, 0, 0], ["Ni", "1c", 0.5, 0.5, 0.5], ["Ir", "1b", 0.5, 0.5, 0], ["Ir", "1d", 0, 0, 0.5], ["Al", "2g", 0, 0.5, 0.7384]], "relaxed_in": "r²SCAN", "starting_structure": "a calculated one from the Open Quantum Materials Database"}, "ground_state": {"method": "r²SCAN", "program": "dft", "energy_above_hull_meV_per_atom": 91}, "notes_on_the_results": {"notes": ["By their coarse meshes of k-points, the list's energies can be several meV off.", "Spins are opposed in all of the Mn–V pairs at 2.55 Å and in none of the Ni–V pairs at 2.62 Å.", "This is the lowest state found from 12 collinear starts. The list's distances and energies, per V or Mn or Ni atom, are from rougher runs with fewer k-points, on the structure relaxed from parallel spins. Some spins of a parallel start turned over by themselves, so there is no relaxed parallel state to compare with. The list leaves out further states, from +38 up."]}}